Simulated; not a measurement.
{"formula": "LiGaSi2O6", "space_group": "C2/c", "property": "point defect", "of": {"defect": "Mg on Li's site"}, "method": {"name": "HSE06 supercell at one k-point, with the atoms held where r²SCAN left them after a search in PBEsol, and corrected for its size", "program": "VASP 6.6.1, with our DFT code for the band gap and the permittivities, and pydefect 0.10.1 for the correction"}, "notes": ["Charges from +1 to −1 were calculated, in a supercell of 80 atoms whose images lie 9.6 Å apart. There, at one mean-value k-point, away from Γ, VASP relaxed eleven defect structures with PBEsol, and then, with r²SCAN, the best at each charge that the defect held. A relaxation stops, often at its first step in the second functional, once it is predicted to gain under 4 meV more in the first or 8 meV in the second, and that gain is counted. One that runs out of steps may have up to 50 meV left. The size correction (after Kumagai and Oba) uses a static permittivity of 7.3 to 9.6 by axis.", "This Mg has its usual valence at a charge of +1, so at −1 the last electrons may be trapped on the host's atoms beside it, or lie in its own 3s shell. Only the nearest neighbours are listed, so longer bonds may be left out.", "The remaining notes are on the crystal's structure and ground state.", "The gap in r²SCAN is typically 20 to 30% too narrow, by our tests."], "caution": "Some of these results are doubtful; see the notes after them.", "values": {"host_band_gap_eV": 6.51, "stable_charges": null, "transition_levels": [{"charges": "+1/-1", "above_valence_band_eV": null, "below_conduction_band_eV": null}]}, "structure": {"cell": {"a": 9.563, "b": 8.594, "c": 5.274, "beta": 110.34}, "sites": [["Li", "4e", 0, 0.243, 0.25], ["Ga", "4e", 0, 0.5987, 0.25], ["Si", "8f", 0.2026, 0.0912, 0.7383], ["O", "8f", 0.114, 0.4159, 0.1444], ["O", "8f", 0.133, 0.2616, 0.6707], ["O", "8f", 0.1432, -0.0034, 0.4537]], "relaxed_in": "r²SCAN", "starting_structure": "a measured one from the Crystallography Open Database"}, "ground_state": {"method": "r²SCAN", "program": "our DFT code", "energy_above_hull_meV_per_atom": 13, "magnetic_order": "none"}, "notes_on_the_results": {"notes": ["The perfect crystal gains by a distortion that a defect or a carrier set off in another calculation, so it is probably unstable at 0 K, and these numbers are for the undistorted form.", "VASP then ran HSE06 on three of the defect's structures and on the perfect cell, with the atoms held. Those are the states that were stable in r²SCAN or might become so, and the hybrid hasn't tested any other charge. The valence-band top is the perfect cell's highest level, moved by r²SCAN's step from its k-point to the true top, and the gap of 6.5 eV is HSE06's by our DFT code.", "As the Fermi level rises through the gap, the defect's charge seems to go from +1 to −1. (+1/−1) isn't settled: at a charge of 0, the study in r²SCAN, with self-interaction taken out, traps its electron, and the hybrid binds it less than that study does, and by under 0.6 eV if at all, on a structure from that study. Whatever that state's energy, the charges +1 and −1 cross 6.03 eV above the valence-band top and 0.48 eV below the conduction-band bottom, so the donor level is at least that deep. The charge of −1 may not be stable at all, since the state at a charge of 0 may lie lower.", "Counting from the valence-band top, the study from r²SCAN's energies, in the same gap, has (+1/0) at 5.66 eV; (0/−1) unsettled at 6.45 eV. That study's energy at a charge of 0 isn't plain r²SCAN's, whose self-interaction tends to spread a carrier. The trapped electron's energy is taken from its orbital, as calculated in the same structure without that carrier. Not all of that study's levels are settled.", "At a charge of +1, it has 6 O at 2.10 to 2.28 Å, where Li had 4 O at 2.03 to 2.15 Å. At a charge of −1, it has 5 O at 1.92 to 2.18 Å, where Li had 4 O at 2.03 to 2.15 Å, and lies 0.3 Å off the site, and 2 O atoms have moved 0.6 to 0.7 Å off their sites.", "With self-interaction taken out, the study in r²SCAN traps an electron 0.86 eV from the conduction-band bottom, at a charge of 0. Methods can differ by half an eV or more on such a carrier, even on one structure.", "At a charge of −1 the extra electrons spread widely from each of the search's usual starting structures that settled in PBEsol, whose conduction band lies too low. So four distorted starting structures were relaxed again at a k-point where that band lies 0.66 eV higher. The lowest structure that kept those electrons localised was relaxed in r²SCAN at the usual k-point, and kept them there too.", "These further numbers aren't settled. A state at a charge of 0 isn't counted, since a carrier is bound less than in r²SCAN with its self-interaction taken out. If it is counted, then by HSE06's own states, at +1, 0 and −1, the metastable (+1/0) lies 0.09 eV below the conduction-band bottom.", "HSE06 often makes so wide a gap too narrow, by a few tenths of an eV or, in the widest, by over 2 eV, so levels may lie further from one edge or both than is given, and one just inside the true gap may be missed.", "Another form of this crystal is 1 meV per atom lower, so this one may be unstable to a distortion that this supercell can't hold."], "on_the_method": {"known_error": "Twenty donors' levels were 0.13 eV from measured ones on average, but the eight deeper than 0.1 eV were 0.3 off and the worst 1.2."}}, "run_times": {"this_property": ["Our DFT code, r²SCAN single point (20 atoms, 48 k-points): 9 s on 4 vCPUs (AMD EPYC).", "Our DFT code, HSE06 single point with band energies (20 atoms, 30 k-points, bands at 1 k-point): 46 s on 16 vCPUs (AMD EPYC).", "Our DFT code, r²SCAN single point with band energies (20 atoms, 96 k-points, bands at 4 k-points): 13 s on 4 vCPUs (AMD EPYC).", "Our DFT code, r²SCAN DFPT Γ-point phonons, permittivity and Born charges with their ground state (20 atoms, 48 k-points, further k-points of its own for the field's response): 27 s on 16 vCPUs (AMD EPYC).", "pydefect, finite-size charge corrections, 16 runs: 2 to 3 s each on 4 vCPUs (AMD EPYC), summing to 35 s.", "Its runs, timed or not, include those on the perfect crystal, and the semilocal search for the defect's structures."]}}